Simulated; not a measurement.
{"material": "A free film of polar orthorhombic (Pca2₁) HfO2 with (101) faces, 8 layers of cations thick, at -1.5% biaxial strain, bare", "series": ["A free film of polar orthorhombic (Pca2₁) HfO2 with (101) faces, 8 layers of cations thick, bare. What changes is the strain.", "A free film of HfO2 with faces that come from the fluorite cube's {110}, 8 layers of cations thick, at -1.5% biaxial strain, bare. What changes is the phase and its face.", "A free film of a compound in the phase polar orthorhombic (Pca2₁) with (101) faces, 8 layers of cations thick, at -1.5% biaxial strain, bare. What changes is the compound.", "A free film of polar orthorhombic (Pca2₁) HfO2 with (101) faces, 8 layers of cations thick, at -1.5% biaxial strain. What changes is what cancels the polarisation's bound charge."], "method": "Plane-wave PAW DFT in VASP 6.6.1, with static nuclei and a 600 eV cutoff, on a neutral periodic film of Hf16O32 with 14 Å of vacuum and a dipole correction. It was cut from the crystal's r²SCAN+rVV10 structure (indexed on a cell of 5.225, 5.015 and 5.038 Å at 90.0°, 90.0° and 90.0°), with a face of 4.939 × 7.149 Å at 90.0°. Energies are on a 2×1 k-mesh that is shifted off Γ. Levels are on a 2×2 one with Γ, which can miss a band's edge, and so are HSE06's energies, as differences from r²SCAN+rVV10's. One-shot HSE06 is HSE06's energy and levels on r²SCAN+rVV10's orbitals, without self-consistency. There is no vibrational energy, substrate or electrode. The learned potential PET-MAD, with an electrostatic term of ours, relaxed 464 arrangements of a face on 1 cut between the layers of cations, with the inside held, and then 34 whole films. It also relaxed 27 starts made from the forms that like films take at another thickness or strain, in a smaller cell or in a like compound. This film comes from such a start. With steps from PET-MAD, r²SCAN+rVV10 relaxed 9 structures, and this is the lowest that keeps the phase. The others ended +0.07, -0.37, -0.37, -0.37, -0.45, -0.45, -0.45 and -0.45 eV from it. One that only DFT keeps may have little or no barrier against leaving its phase. No larger cell was searched, and no other phase unless this film or a like one fell into it. Every atom was free, with no symmetry. The other functionals' values are single points on that structure and on its crystal's. By our own marks, a film keeps its phase if at most a twentieth of its middle layers' bonds break, as few are new, and as vectors they lie within 0.35 Å of the crystal's on average. A bond that moves by over 1.2 Å counts as broken.", "known_errors": ["r²SCAN+rVV10's bare surface energies, as means over Wulff shapes, against 17 measured on oxides, nearly all by calorimetry on powders: 28% off on average (our mark is 25%), and 7 are too large in size; the changes between them are 79% off (mark 50%), and 37 of 49 go the right way. This missed our marks. The measurements disagree too: monoclinic ZrO2 has 3.45 J/m² by its heat of solution (Radha et al., 2009), and 1.93 by that of adsorbing water (Drazin and Castro, 2015).", "r²SCAN+rVV10's shifts of the outer atoms, against 18 from diffraction on TiO2, Al2O3, MgO and ZnO: 64% off on average (our mark is 40%), and 12 are too large in size; 16 of 18 have the right sign. This missed our marks.", "The crystals' ionisation energies in HSE06, one-shot or self-consistent, against 9 from photoemission on oxides and GaN: 7% off on average (our mark is 10%), and 3 are too large in size; the changes between them are 71% off (mark 50%), and 24 of 27 go the right way. This missed our marks.", "A search with twice the effort, from another seed, found a lower form, by over 0.02 J/m², in 0 of 40 bare films that keep their phase. The largest gain was 0.00 J/m², or 0% of their mean surface energy.", "The records give the forms so found, but a film with no such start may have missed as much.", "In PBEsol, Quantum ESPRESSO's energies for each area differ from VASP's by 1.1% on average, in 82 of our bare films.", "On average over the 348 of our bare HfO2 films that had both, one-shot HSE06 differs from self-consistent HSE06 by 0.3% in the energy for each area, +0.05 eV (+0.6%) in the ionisation energy and +0.13 eV (+2.5%) in the gap.", "Another code, our DFT code, with its own PAW files, puts the polar, antipolar and tetragonal crystals' r²SCAN+rVV10 energies over the monoclinic's within 2.1 meV per cation of VASP's, and within 3.5%."], "doubts": ["Some of these results are doubtful; see the notes after them."], "thickness_at_the_crystal's_density_nm": 1.47, "r²SCAN+rVV10_phase": "Of the 81 bonds that its middle has as cut, it has broken 1, and it has made 1 new. As vectors they lie 0.24 Å from the crystal's. The coordination there is 6.6. So it keeps its phase. It is only metastable, as another film that was found lies 0.45 eV a cell (28 meV per cation) lower in r²SCAN+rVV10, at the same lattice. Of the 81 bonds that that one's middle has as cut, it has broken 7, and it has made 3 new. As vectors they lie 0.57 Å from the crystal's. The coordination there is 6.1. So it has left its phase, as it was cut. Of the compound's crystals that we calculated, each turned and strained to fit, the nearest to its middle is non-polar orthorhombic (Pbcn), with the atoms a root-mean-square 0.30 Å off, and the next is tetragonal (P4₂/nmc), at 0.38 Å. That is no close fit.", "energies": {"about": "The film's energy over that of its crystal under the same strain, for the area of its two faces, so it's their mean.", "excess_energy_J_per_m2": {"r²SCAN+rVV10": 2.419, "r²SCAN": 2.138, "PBEsol": 2.012, "LDA": 2.285, "one-shot HSE06": 1.977, "HSE06": 1.968, "spread_as_percent_of_the_main_value": 19}, "the_compound's_usual_phase": "monoclinic (P2₁/c)", "the_film's_energy_over_that_phase's_crystal_meV_per_cation": {"r²SCAN+rVV10": 731.6, "r²SCAN": 677.1, "PBEsol": 634.1, "LDA": 679.2, "one-shot HSE06": 639.1, "HSE06": 637.3}, "its_own_crystal's_part_of_that_meV_per_cation": {"r²SCAN+rVV10": 65.0, "r²SCAN": 88.0, "PBEsol": 79.7, "LDA": 49.6, "one-shot HSE06": 94.5, "HSE06": 95.0}}, "r²SCAN+rVV10_stress": {"about": "The film's stress beyond its crystal's, as the mean of its two faces. It's positive where a face would shrink, and x is along the cell's first axis.", "excess_stress_N_per_m": {"xx": -1.46, "yy": 5.25, "xy": 0.09}, "the_crystal's_own_GPa": {"xx": -6.95, "yy": -6.37, "xy": 0.06}}, "r²SCAN+rVV10_polarisation": {"the_crystal's_bound_charge_by_formal_charges": "0.95 e on each face of the cell (43 μC/cm²), positive on the bottom", "cations'_mean_shift_against_the_anions_along_x_y_and_the_normal_A": {"in_the_crystal": [0.0, -0.202, -0.217], "in_the_film's_middle": [0.012, -0.188, -0.078]}, "about_that_shift": "The film's is the crystal's, plus the mean change in each middle cation's offset from the centre of the 8 anions that are its nearest in the unstrained crystal.", "that_shift_in_the_middle_along_the_crystal's_as_percent_of_it": 63}, "levels_eV": {"the_top's_vacuum_over_the_bottom's": {"r²SCAN+rVV10": 2.87, "r²SCAN": 2.88, "PBEsol": 2.62, "LDA": 2.61, "HSE06": 3.02}, "about_the_edges": "Against the vacuum beside each face. The film's own edges are its last filled and first empty levels, wherever in the film they lie. The crystal's edges are those of the bulk, placed by the mean potential at the middle layers' cations, so they leave out surface states and confinement.", "the_film's_own_edges": {"r²SCAN+rVV10": {"top": {"ionisation_energy": 6.81, "electron_affinity": 4.51}, "bottom": {"ionisation_energy": 3.94, "electron_affinity": 1.64}, "gap": 2.3}, "one-shot HSE06": {"top": {"ionisation_energy": 7.58, "electron_affinity": 4.27}, "bottom": {"ionisation_energy": 4.71, "electron_affinity": 1.4}, "gap": 3.31}, "HSE06": {"top": {"ionisation_energy": 7.53, "electron_affinity": 4.46}, "bottom": {"ionisation_energy": 4.51, "electron_affinity": 1.44}, "gap": 3.07}}, "the_crystal's_edges": {"r²SCAN+rVV10": {"top": {"ionisation_energy": 8.25, "electron_affinity": 3.3}, "bottom": {"ionisation_energy": 5.38, "electron_affinity": 0.44}, "gap": 4.95}, "one-shot HSE06": {"top": {"ionisation_energy": 9.01, "electron_affinity": 2.82}, "bottom": {"ionisation_energy": 6.14, "electron_affinity": -0.05}, "gap": 6.19}, "HSE06": {"top": {"ionisation_energy": 9.04, "electron_affinity": 2.94}, "bottom": {"ionisation_energy": 6.01, "electron_affinity": -0.08}, "gap": 6.1}}}, "r²SCAN+rVV10_structure": {"about": "Coordinations are Hoppe's effective ones, with their weighted bond lengths. An anion's charge is Bader's, with its hydrogens'. A face's anions are those down to 1.2 Å under its outer layer of cations.", "space_group_within_0.05_A": "P1", "its_cut_leaves_two_like_faces": false, "the_crystal": {"coordination": 6.8, "bond_A": 2.12, "bader_charge_e": 2.66, "anions": ["4 O on 3 cations at 2.09 Å, -1.32 e", "4 O on 4 cations at 2.16 Å, -1.34 e"]}, "layers_of_cations_from_the_top": {"coordination": [5.0, 6.2, 6.4, 6.6, 6.7, 6.6, 6.7, 4.7], "bond_A": [2.063, 2.094, 2.111, 2.111, 2.12, 2.103, 2.132, 2.029], "bader_charge_e": [2.59, 2.64, 2.66, 2.66, 2.66, 2.64, 2.63, 2.56]}, "spacings_between_them_A": [1.656, 1.949, 1.898, 1.895, 1.784, 1.758, 1.842], "their_changes_from_the_crystal's_percent": [-9.8, 6.1, 3.3, 3.2, -2.9, -4.3, 0.2], "each_face's_anions_and_any_foreign_ones_inside": {"top": ["2 O on 2 cations at 1.98 Å, -1.23 e", "3 O on 3 cations at 2.10 Å, -1.30 e"], "bottom": ["1 O on 2 cations at 2.02 Å, -1.32 e", "3 O on 3 cations at 2.14 Å, -1.31 e"]}, "cell_A": [[4.939, 0.0, 0.0], [0.0, 7.149, 0.0], [0.0, 0.0, 28.6]], "fractional_positions": {"O": "0.8620 0.9720 0.7557; 0.5453 0.4601 0.7288; 0.0405 0.5870 0.7245; 0.4386 0.9903 0.7136; 0.0384 0.2158 0.6828; 0.9182 0.8446 0.6582; 0.4506 0.7171 0.6571; 0.5208 0.2502 0.6528; 0.9561 0.4843 0.6196; 0.5370 0.9837 0.5928; 0.0598 0.0985 0.5883; 0.4926 0.5096 0.5837; 0.0690 0.7452 0.5553; 0.4682 0.2417 0.5278; 0.9446 0.3585 0.5225; 0.5429 0.7710 0.5205; 0.9395 0.0022 0.4856; 0.5387 0.5073 0.4627; 0.0737 0.6355 0.4618; 0.4480 0.0190 0.4576; 0.0161 0.2642 0.4143; 0.5103 0.2738 0.3989; 0.4424 0.7660 0.3924; 0.9066 0.9016 0.3911; 0.8969 0.5566 0.3737; 0.4181 0.5044 0.3327; 0.1015 0.1518 0.3287; 0.5688 0.0343 0.3282; 0.8652 0.4743 0.2888; 0.0311 0.8180 0.2873; 0.4989 0.7693 0.2635; 0.3232 0.2788 0.2443", "Hf": "0.7105 0.1973 0.7218; 0.7246 0.7535 0.7197; 0.2451 0.4738 0.6745; 0.2644 0.9975 0.6512; 0.7416 0.7270 0.5990; 0.7322 0.2669 0.5904; 0.2639 0.9860 0.5319; 0.2755 0.5256 0.5247; 0.7276 0.2407 0.4693; 0.7260 0.7818 0.4549; 0.2608 0.5101 0.4065; 0.2628 0.0315 0.3929; 0.7803 0.3037 0.3461; 0.7254 0.7489 0.3304; 0.3005 0.0271 0.2759; 0.2467 0.5347 0.2717"}}, "notes_on_the_results": {"doubts": ["By formal charges, the crystal's polarisation and any moved ions leave over 11 μC/cm² on each face. So its energy and stress include those of the field and the changed polarisation throughout it, and aren't its faces' own.", "Any faces with which it leaves its phase are passed over, so its faces needn't be those that it has at other thicknesses.", "No barrier towards the lower film was calculated, so this one may only rest on a shoulder on the way there."]}, "run_times": ["a crystal's r²SCAN+rVV10 relaxation in VASP, with steps from PET-MAD, 7 runs (12 atoms): 264 to 519 s each on 8 vCPUs (AMD EPYC, Intel Xeon).", "a search of the faces with the learned potential PET-MAD, 2 runs (48 atoms): 304 to 331 s each on 16 vCPUs (AMD EPYC, Intel Xeon).", "a film's r²SCAN+rVV10 relaxation in VASP, with steps from PET-MAD, 12 runs (48 atoms): 332 to 2,162 s each on 16 vCPUs (AMD EPYC, Intel Xeon).", "relaxations with the learned potential PET-MAD, 3 runs (48 atoms): 90 to 123 s each on 8 vCPUs (AMD EPYC, Intel Xeon).", "a film's single points in VASP, in r²SCAN+rVV10, r²SCAN, PBEsol and the LDA, with Bader's charges by critic2 (48 atoms): 671 s on 16 vCPUs (AMD EPYC).", "a film's one-shot HSE06 single point in VASP, after one in r²SCAN+rVV10 (48 atoms): 610 s on 16 vCPUs (Intel Xeon).", "a film's HSE06 single point in VASP, after one in r²SCAN+rVV10 (48 atoms): 4,615 s on 32 vCPUs (AMD EPYC).", "a crystal's single points in VASP, in r²SCAN+rVV10, r²SCAN, PBEsol and the LDA, with Bader's charges by critic2, 3 runs (12 atoms): 165 to 257 s each on 8 vCPUs (AMD EPYC).", "a crystal's one-shot HSE06 single point in VASP, after one in r²SCAN+rVV10, 4 runs (12 atoms): 124 to 227 s each on 8 vCPUs (AMD EPYC, Intel Xeon).", "a crystal's HSE06 single point in VASP, after one in r²SCAN+rVV10, 4 runs (12 atoms): 583 to 1,042 s each on 32 vCPUs (AMD EPYC).", "a crystal's r²SCAN+rVV10 relaxation in VASP, with steps from PET-MAD, 3 runs (12 to 24 atoms): 415 to 482 s each on 16 vCPUs (AMD EPYC).", "a crystal's single points in VASP, in r²SCAN+rVV10, r²SCAN, PBEsol and the LDA, with Bader's charges by critic2 (12 atoms): 176 s on 16 vCPUs (AMD EPYC)."]}